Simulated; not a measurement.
{"formula": "RbNdS2", "space_group": "R-3m", "property": "infrared spectrum", "method": {"name": "r²SCAN+rVV10, from the harmonic vibrations at Γ and the Born charges, with the response to a field in r²SCAN", "program": "our DFT code", "known_error": "In our tests of r²SCAN on 200 measured infrared and Raman lines of 41 crystals, half of the frequencies were within 1.6% and nine in ten within 7%, soft ones worst, but no intensity was compared with a measurement; none of those tests used our PAW files with 4f in the core."}, "notes": ["By symmetry, the optical modes are A1g + Eg, seen in Raman spectra alone; and 2A2u + 2Eu, seen in infrared spectra alone.", "Only a few kinds of bond are examined in naming a mode's motion, so it may also stretch others.", "The lines are at their harmonic, transverse frequencies. Stability away from Γ wasn't calculated. Intensities are areas, averaged over directions and for a mole of the formula as it's written. A relative one has the largest as 100, and is null where symmetry forbids the line. Brackets give the direction of the field that is absorbed. Only the main shares of the kinetic energy are given.", "The remaining notes are on the crystal's structure and ground state.", "Nd is calculated as trivalent, with its 4f electrons held in the core, so their moment and levels are left out. Its PAW file is pslibrary's, regenerated with an added f projector that was set by agreement with VASP.", "The gap in r²SCAN+rVV10 is usually too narrow, but the 4f levels that are left out, above all Pr's and Tb's, can really lie inside a wide gap, and make the real one narrower still."], "values": {"infrared_active_lines": 4, "strongest_line_cm-1": 169, "its_intensity_km_per_mol": 1217, "total_intensity_km_per_mol": 1501, "highest_polar_longitudinal_frequency_cm-1": 287, "lines": [{"frequency_cm-1": 74, "symmetry": "Eu (⊥ c)", "relative_intensity": 0, "raman_active": false, "kinetic_energy": "Rb 68%, Nd 30%"}, {"frequency_cm-1": 122, "symmetry": "A2u (∥ c)", "relative_intensity": 5, "raman_active": false, "kinetic_energy": "Rb 71%, Nd 19%"}, {"frequency_cm-1": 169, "symmetry": "Eu (⊥ c)", "relative_intensity": 100, "raman_active": false, "kinetic_energy": "S 76%, Nd 21%", "motion": "stretches Nd–S"}, {"frequency_cm-1": 209, "symmetry": "Eg", "relative_intensity": null, "raman_active": true, "kinetic_energy": "S 100%", "motion": "stretches Nd–S"}, {"frequency_cm-1": 229, "symmetry": "A2u (∥ c)", "relative_intensity": 19, "raman_active": false, "kinetic_energy": "S 68%, Nd 32%", "motion": "stretches Nd–S"}, {"frequency_cm-1": 263, "symmetry": "A1g", "relative_intensity": null, "raman_active": true, "kinetic_energy": "S 100%"}]}, "structure": {"cell": {"a": 4.193, "c": 22.887}, "sites": [["Rb", "3a", 0, 0, 0], ["Nd", "3b", 0, 0, 0.5], ["S", "6c", 0, 0, 0.2334]], "relaxed_in": "r²SCAN+rVV10", "starting_structure": "a measured one from the Crystallography Open Database"}, "ground_state": {"method": "r²SCAN+rVV10", "program": "our DFT code", "energy_above_hull_meV_per_atom": 0, "magnetic_order_without_4f_moments": "none"}, "notes_on_the_results": {"notes": ["The Born charges, as means over directions and each element's atoms, are 1.28 for Rb, 3.66 for Nd and −2.47 for S. A line's dipole needn't follow from the mean Born charges, since their principal values run from 1.03 to 1.77 for Rb, from 2.04 to 4.48 for Nd and from −2.75 to −1.90 for S."]}, "run_times": {"this_property": ["Our DFT code, r²SCAN+rVV10 finite-difference Γ-point phonons with their ground state (4 atoms, 196 k-points): 76 s on 16 vCPUs (AMD EPYC).", "Our DFT code, r²SCAN DFPT permittivity and Born charges with their ground state (4 atoms, 196 k-points, 256-point k-mesh for the field's response in a reduced basis, 672-point k-mesh for the sum of the electric susceptibility): 1.9 min on 4 vCPUs (AMD EPYC).", "Together these used 28 vCPU-minutes."]}}